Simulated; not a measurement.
{"formula": "Cu2HgGeTe2Se2", "space_group": "C2", "property": "point defect", "of": {"defect": "Al on Ge's site"}, "method": {"name": "r²SCAN+rVV10 supercell at one k-point, searched from several starting structures in PBEsol, corrected for its size, and set against HSE06's band edges", "program": "VASP 6.6.1, with our DFT code for the band edges and the permittivity, and pydefect 0.10.1 for the correction", "known_error": "Twenty-four acceptors' levels were 0.26 eV from measured ones on average, and mostly too deep; formation energies were 0.5 eV off for Schottky and Frenkel pairs, nearly all in halides, and a like calculation of neutral oxygen vacancies was 0.8 eV off; those tests had no host whose gap r²SCAN closes."}, "notes": ["Charges from +1 to −1 were calculated, in a supercell of 48 atoms whose images lie 11.1 Å apart. There, at one mean-value k-point, away from Γ, VASP relaxed eight defect structures with PBEsol, and then, with r²SCAN+rVV10, the best at each charge that the defect held. A relaxation stops, often at its first step in the second functional, once it is predicted to gain under 4 meV more in the first or 8 meV in the second, and that gain is counted. One that runs out of steps may have up to 50 meV left. The size correction (after Kumagai and Oba) uses a static permittivity of 16.2 to 19.0 by axis, from our DFT code's perturbation theory with r²SCAN. That functional gives this crystal next to no gap, so the permittivity is a rough one, from a coarse k-mesh that avoids the points of high symmetry.", "The remaining notes are on the crystal's structure and ground state.", "r²SCAN+rVV10 puts Cu's and Ag's filled d levels too high, so such a compound's gap is typically 0.6 to 1.1 eV too narrow, and can close."], "caution": "Some of these results are doubtful; see the notes after them.", "structure": {"cell": {"a": 12.838, "b": 5.965, "c": 5.95, "beta": 116.75}, "sites": [["Cu", "4c", 0.2498, 0, 0.2773], ["Hg", "2a", 0, 0.5035, 0], ["Ge", "2b", 0, 0.0315, 0.5], ["Te", "4c", 0.1416, 0.7773, 0.8699], ["Se", "4c", 0.134, 0.2424, 0.3976]], "relaxed_in": "r²SCAN+rVV10", "starting_structure": "a calculated one from the Open Quantum Materials Database"}, "values": {"host_band_gap_eV": 0.42, "stable_charges": [0, -1], "transition_levels": [{"charges": "0/-1", "above_valence_band_eV": 0.06, "below_conduction_band_eV": 0.36, "kind": "shallow acceptor"}], "formation_energy_with_fermi_level_at_valence_band_top_eV": {"0": 0.75, "-1": 0.81}, "formation_energy_with_fermi_level_in_mid_gap_eV": 0.6, "growth_for_these_energies": {"favours_the_defect": "most", "chemical_potentials_from_elements_at_0_K_eV": {"Al": -1.81, "Ge": 0.0}, "in_equilibrium_with": ["the phases into which the crystal would decompose, in its place", "solid GeTe from Alexandria", "solid Cu₅Ge₂Se₇ (structure by analogy)", "solid Cu₃GeTe₄ (structure by analogy)", "solid CuAlSe₂ from the Materials Project"]}}, "ground_state": {"method": "r²SCAN+rVV10", "program": "our DFT code", "energy_above_hull_meV_per_atom": 20, "magnetic_order": "none"}, "notes_on_the_results": {"notes": ["Aligned by the mean electrostatic potential, HSE06's valence-band top lies 0.41 eV below r²SCAN+rVV10's, and its conduction-band bottom 0.01 eV above r²SCAN+rVV10's, whose gap is 0.01 eV with the supercell's settings. Since its bands meet or nearly do, r²SCAN+rVV10's edges needn't be the same states as HSE06's, so whatever rests on them is rough. Spin–orbit coupling is left out, and may narrow that gap by up to a few tenths of an eV. Unless it is said below, a deep level stays put while those edges move, so its depth changes by that edge's shift.", "The level (0/−1) is shallow: no deeper state of its hole was found by a search that began in PBEsol, and a hydrogen-like model with a calculated band mass of 1.4 free-electron masses binds it by roughly 0.062 eV.", "At a charge of −1, it has 2 Se at 2.38 Å and 2 Te at 2.60 Å, where Ge had 2 Se at 2.42 Å and 2 Te at 2.62 Å.", "These energies put the crystal 20 meV per atom above its competing phases of other formulas, which is within the functional's error, so it is taken as level with them, which narrows the chemical potentials' range or fixes them.", "With so narrow a gap in r²SCAN the bands are far from parabolic, so the band mass is rough, and so is a shallow level's depth. Only the nearest neighbours are listed, so longer bonds may be left out."]}, "run_times": {"this_property": ["Our DFT code, r²SCAN single point (8 atoms, 48 k-points): 11 s on 4 vCPUs (AMD EPYC).", "Our DFT code, r²SCAN single point (8 atoms, 432 k-points): 17 s on 16 vCPUs (AMD EPYC).", "Our DFT code, r²SCAN single point with band energies (8 atoms, 216 k-points, bands at 282 k-points): 35 s on 16 vCPUs (AMD EPYC).", "Our DFT code, r²SCAN single point with band energies, 3 runs (8 atoms): from 13 s (5×5×5 k-mesh, bands at 4 k-points) to 29 s (216 k-points, bands at 15 k-points) on 4 vCPUs (AMD EPYC), summing to 69 s.", "Our DFT code, HSE06 single point with band energies, 2 runs (8 atoms, 75 k-points): 2.3 min (bands at 2 k-points) and 2.4 min (bands at 5 k-points) on 16 vCPUs (AMD EPYC).", "Our DFT code, HSE06 single point (8 atoms, 75 k-points): 1.8 min on 16 vCPUs (AMD EPYC).", "Our DFT code, r²SCAN DFPT permittivity and Born charges with their ground state (8 atoms, 42 k-points): 3.1 min on 16 vCPUs (AMD EPYC).", "Our DFT code, r²SCAN DFPT Γ-point phonons with their ground state (8 atoms, 42 k-points): 14 min on 16 vCPUs (AMD EPYC).", "pydefect, finite-size charge corrections, 7 runs: 2 to 3 s each on 4 vCPUs (Intel Xeon), summing to 16 s.", "Its runs, timed or not, include those on the perfect crystal, and any on an element, but not those behind its hull of competing phases."]}}